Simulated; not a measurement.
{"material": "Ba(110) on Ni₂Si(210) (Co₂Si structure)", "family": "metal films on silicides and a germanide", "design": {"metal": "Ba(110)", "substrate": "Ni2Si(210)"}, "interface": "Ba(110) on Ni₂Si(210) (Co₂Si structure)", "metal_structure": "bcc", "model": "A clean film on a clean face, at 0 K. It is strained to a common cell with at least six of its atoms to a layer, and never to a smaller one or a multiple of that, even where the two lattices match, so it usually meets the face at many different sites. The work of adhesion is the work to part them, or twice the metal's surface energy if that is less. The contact angle follows from it by the Young–Dupré equation.", "method": "r²SCAN+rVV10 with PAW at 450 eV, in the DFT code. The learned potential PET-MAD searched for the face's reconstruction and the film's placing, and DFT relaxed the lowest that it found, with the ceramic's lower half held and the film's outer layers rigid. There is no dipole correction. Each material's crystal and surface energy, and an insulator's band edges, were calculated once beforehand, and aren't among this design's timed runs.", "check_against_measurements": {"summary": "No measurement of wetting was found for these crystals, so the values are unchecked. On insulating oxides and halides, the same method's changes were 0.73 J/m² off, against 0.84 for predicting none.", "properties": {}}, "warnings": ["To fit the cell, the film is strained by over 7% in one direction, far more than a thick film would hold. The work to part is that strained film's, while the metal's surface energy, which sets the contact angle and caps the work of adhesion, is the unstrained one."], "work_of_adhesion_J_per_m2": 0.8, "work_to_part_J_per_m2": 2.1, "work_to_part_before_sides_relax_J_per_m2": 2.24, "work_to_part_by_PET_MAD_J_per_m2": 1.85, "given_back_as_sides_relax_J_per_m2": {"film": 0.07, "ceramic": 0.07}, "contact_angle_degrees": 0, "metal_surface_energy_J_per_m2": 0.4, "ceramic_surface_energy_mean_of_both_faces_J_per_m2": 2.19, "first_layer_above_highest_ceramic_atom_angstrom": 2.36, "first_layer_to_nearest_ceramic_atom": {"Ba–Si": {"least_angstrom": 3.22, "mean_angstrom": 3.33, "film_atoms": 7, "film_atoms_near_the_least": 7, "near_means_within_angstrom": 0.35}, "Ba–Ni": {"least_angstrom": 2.78, "mean_angstrom": 2.95, "film_atoms": 7, "film_atoms_near_the_least": 6, "near_means_within_angstrom": 0.35}}, "in_the_top_angstrom_of_a_cell_of_the_bare_face": "4 Si and 8 Ni", "area_angstrom2": 124.1, "film_principal_strains": [0.0884, -0.0819], "angle_as_laid_between_film_shortest_in_plane_bond_and_face_shortest_repeat_degrees": 17.6, "k_mesh": [3, 2, 1], "crystals": ["Ni₂Si is indexed in Pnma, with a = 4.908 Å, b = 3.693 Å, c = 6.997 Å, as DFT relaxed it. It started from the Crystallography Open Database's entry 2310985, which PET-MAD relaxed first."], "structure_relaxed_by_PET_MAD": {"cell_angstrom": [[-8.869, 0.0, 0.0], [0.0, -13.993, 0.0], [0.0, 0.0, 32.985]], "elements": ["Si", "Si", "Si", "Si", "Ni", "Ni", "Ni", "Ni", "Ni", "Ni", "Ni", "Ni", "Ni", "Ni", "Ni", "Ni", "Ni", "Ni", "Ni", "Ni", "Si", "Si", "Si", "Si", "Si", "Si", "Si", "Si", "Ni", "Ni", "Ni", "Ni", "Ni", "Ni", "Ni", "Ni", "Ni", "Ni", "Ni", "Ni", "Ni", "Ni", "Ni", "Ni", "Si", "Si", "Si", "Si", "Si", "Si", "Si", "Si", "Ni", "Ni", "Ni", "Ni", "Ni", "Ni", "Ni", "Ni", "Ni", "Ni", "Ni", "Ni", "Ni", "Ni", "Ni", "Ni", "Si", "Si", "Si", "Si", "Si", "Si", "Si", "Si", "Ni", "Ni", "Ni", "Ni", "Ni", "Ni", "Ni", "Ni", "Ni", "Ni", "Ni", "Ni", "Ni", "Ni", "Ni", "Ni", "Si", "Si", "Si", "Si", "Si", "Si", "Si", "Si", "Ni", "Ni", "Ni", "Ni", "Ni", "Ni", "Ni", "Ni", "Ni", "Ni", "Ni", "Ni", "Ni", "Ni", "Ni", "Ni", "Si", "Si", "Si", "Si", "Ba", "Ba", "Ba", "Ba", "Ba", "Ba", "Ba", "Ba", "Ba", "Ba", "Ba", "Ba", "Ba", "Ba", "Ba", "Ba", "Ba", "Ba", "Ba", "Ba", "Ba", "Ba", "Ba", "Ba", "Ba", "Ba", "Ba", "Ba"], "positions_angstrom": [[-1.596, -2.66, 5.5], [-1.596, -9.656, 5.5], [-6.028, -0.834, 5.505], [-6.028, -7.83, 5.505], [-3.772, -1.402, 5.677], [-3.772, -8.399, 5.677], [-8.207, -2.094, 5.678], [-8.207, -9.091, 5.678], [-5.788, -3.06, 5.796], [-5.788, -10.057, 5.796], [-1.353, -0.432, 5.795], [-1.353, -7.429, 5.795], [-3.391, -3.896, 6.119], [-3.391, -10.893, 6.119], [-7.825, -6.596, 6.119], [-7.825, -13.593, 6.119], [-5.504, -5.605, 6.186], [-5.504, -12.601, 6.186], [-1.068, -4.884, 6.185], [-1.068, -11.881, 6.185], [-3.207, -6.155, 6.126], [-3.207, -13.152, 6.126], [-7.64, -4.338, 6.125], [-7.64, -11.335, 6.125], [-4.586, -2.676, 7.607], [-4.586, -9.673, 7.607], [-0.152, -0.822, 7.606], [-0.152, -7.818, 7.606], [-2.364, -2.039, 7.647], [-2.364, -9.035, 7.647], [-6.799, -1.458, 7.648], [-6.799, -8.455, 7.648], [-0.03, -3.11, 7.784], [-0.03, -10.106, 7.784], [-4.464, -0.388, 7.783], [-4.464, -7.385, 7.783], [-6.468, -3.942, 8.124], [-6.468, -10.939, 8.124], [-2.033, -6.552, 8.124], [-2.033, -13.548, 8.124], [-8.604, -5.551, 8.273], [-8.604, -12.548, 8.273], [-4.169, -4.944, 8.274], [-4.169, -11.94, 8.274], [-6.369, -6.212, 8.234], [-6.369, -13.209, 8.234], [-1.935, -4.281, 8.233], [-1.935, -11.278, 8.233], [-7.666, -2.701, 9.642], [-7.666, -9.698, 9.642], [-3.232, -0.797, 9.642], [-3.232, -7.794, 9.642], [-5.446, -2.051, 9.647], [-5.446, -9.048, 9.647], [-1.012, -1.447, 9.647], [-1.012, -8.444, 9.647], [-3.131, -3.079, 9.795], [-3.131, -10.076, 9.795], [-7.565, -0.419, 9.795], [-7.565, -7.416, 9.795], [-0.703, -3.912, 10.151], [-0.684, -10.912, 10.161], [-5.137, -6.587, 10.13], [-5.124, -13.577, 10.172], [-2.844, -5.558, 10.341], [-2.817, -12.524, 10.292], [-7.279, -4.952, 10.32], [-7.25, -11.958, 10.31], [-0.602, -6.204, 10.3], [-0.598, -13.212, 10.301], [-5.042, -4.29, 10.276], [-5.033, -11.281, 10.307], [-6.315, -0.78, 11.749], [-6.315, -7.77, 11.75], [-1.873, -2.716, 11.753], [-1.873, -9.722, 11.722], [-4.083, -1.5, 11.667], [-4.116, -8.426, 11.696], [-8.512, -2.01, 11.656], [-8.541, -8.999, 11.707], [-6.223, -3.068, 11.821], [-6.232, -10.043, 11.836], [-1.791, -0.444, 11.842], [-1.776, -7.43, 11.845], [-3.762, -3.926, 12.165], [-3.792, -10.886, 12.234], [-8.202, -6.582, 12.221], [-8.215, -13.571, 12.215], [-1.428, -4.97, 12.313], [-1.487, -11.981, 12.307], [-5.845, -5.536, 12.258], [-5.899, -12.509, 12.329], [-3.626, -6.245, 12.492], [-3.702, -13.195, 12.306], [-8.054, -4.3, 12.425], [-8.2, -11.23, 12.3], [-0.609, -0.752, 13.855], [-0.593, -7.774, 13.837], [-5.036, -2.722, 13.778], [-5.036, -9.726, 13.867], [-7.227, -1.506, 13.799], [-7.179, -8.473, 13.817], [-2.796, -2.022, 13.834], [-2.748, -8.965, 13.7], [-0.471, -3.022, 13.779], [-0.436, -10.026, 14.018], [-4.917, -0.44, 13.776], [-4.828, -7.474, 14.088], [-6.859, -3.954, 14.342], [-6.924, -10.998, 14.117], [-2.405, -6.525, 14.406], [-2.515, -13.524, 14.208], [-4.533, -4.937, 14.27], [-4.583, -11.981, 14.445], [-0.099, -5.501, 14.391], [-0.121, -12.498, 14.338], [-2.287, -4.262, 14.362], [-2.375, -11.226, 14.295], [-6.701, -6.202, 14.285], [-6.8, -13.269, 14.389], [-13.166, -5.21, 16.958], [-8.907, -3.077, 16.654], [-13.862, -1.044, 16.628], [-11.908, -9.012, 16.651], [-8.197, -7.269, 16.847], [-10.301, -13.005, 16.933], [-15.563, -11.013, 16.877], [-15.498, -4.139, 20.488], [-11.658, -2.111, 20.454], [-7.807, -0.146, 20.461], [-14.242, -8.141, 20.553], [-10.438, -6.115, 20.469], [-12.959, -12.097, 20.46], [-9.212, -10.116, 20.55], [-12.952, -5.127, 23.943], [-9.151, -3.128, 23.943], [-14.218, -1.129, 23.943], [-11.685, -9.125, 23.943], [-7.884, -7.126, 23.943], [-10.418, -13.123, 23.943], [-15.485, -11.124, 23.943], [-15.485, -4.128, 27.485], [-11.684, -2.128, 27.485], [-7.884, -0.129, 27.485], [-14.218, -8.126, 27.485], [-10.418, -6.126, 27.485], [-12.952, -12.124, 27.485], [-9.151, -10.125, 27.485]]}, "structure_relaxed_by_DFT": {"cell_angstrom": [[-8.869, 0.0, 0.0], [0.0, -13.993, 0.0], [0.0, 0.0, 32.985]], "elements": ["Si", "Si", "Si", "Si", "Ni", "Ni", "Ni", "Ni", "Ni", "Ni", "Ni", "Ni", "Ni", "Ni", "Ni", "Ni", "Ni", "Ni", "Ni", "Ni", "Si", "Si", "Si", "Si", "Si", "Si", "Si", "Si", "Ni", "Ni", "Ni", "Ni", "Ni", "Ni", "Ni", "Ni", "Ni", "Ni", "Ni", "Ni", "Ni", "Ni", "Ni", "Ni", "Si", "Si", "Si", "Si", "Si", "Si", "Si", "Si", "Ni", "Ni", "Ni", "Ni", "Ni", "Ni", "Ni", "Ni", "Ni", "Ni", "Ni", "Ni", "Ni", "Ni", "Ni", "Ni", "Si", "Si", "Si", "Si", "Si", "Si", "Si", "Si", "Ni", "Ni", "Ni", "Ni", "Ni", "Ni", "Ni", "Ni", "Ni", "Ni", "Ni", "Ni", "Ni", "Ni", "Ni", "Ni", "Si", "Si", "Si", "Si", "Si", "Si", "Si", "Si", "Ni", "Ni", "Ni", "Ni", "Ni", "Ni", "Ni", "Ni", "Ni", "Ni", "Ni", "Ni", "Ni", "Ni", "Ni", "Ni", "Si", "Si", "Si", "Si", "Ba", "Ba", "Ba", "Ba", "Ba", "Ba", "Ba", "Ba", "Ba", "Ba", "Ba", "Ba", "Ba", "Ba", "Ba", "Ba", "Ba", "Ba", "Ba", "Ba", "Ba", "Ba", "Ba", "Ba", "Ba", "Ba", "Ba", "Ba"], "positions_angstrom": [[-1.596, -2.66, 5.5], [-1.596, -9.656, 5.5], [-6.028, -0.834, 5.505], [-6.028, -7.83, 5.505], [-3.772, -1.402, 5.677], [-3.772, -8.399, 5.677], [-8.207, -2.094, 5.678], [-8.207, -9.091, 5.678], [-5.788, -3.06, 5.796], [-5.788, -10.057, 5.796], [-1.353, -0.432, 5.795], [-1.353, -7.429, 5.795], [-3.391, -3.896, 6.119], [-3.391, -10.893, 6.119], [-7.825, -6.596, 6.119], [-7.825, -13.593, 6.119], [-5.504, -5.605, 6.186], [-5.504, -12.601, 6.186], [-1.068, -4.884, 6.185], [-1.068, -11.881, 6.185], [-3.207, -6.155, 6.126], [-3.207, -13.152, 6.126], [-7.64, -4.338, 6.125], [-7.64, -11.335, 6.125], [-4.586, -2.676, 7.607], [-4.586, -9.673, 7.607], [-0.152, -0.822, 7.606], [-0.152, -7.818, 7.606], [-2.364, -2.039, 7.647], [-2.364, -9.035, 7.647], [-6.799, -1.458, 7.648], [-6.799, -8.455, 7.648], [-0.03, -3.11, 7.784], [-0.03, -10.106, 7.784], [-4.464, -0.388, 7.783], [-4.464, -7.385, 7.783], [-6.468, -3.942, 8.124], [-6.468, -10.939, 8.124], [-2.033, -6.552, 8.124], [-2.033, -13.548, 8.124], [-8.604, -5.551, 8.273], [-8.604, -12.548, 8.273], [-4.169, -4.944, 8.274], [-4.169, -11.94, 8.274], [-6.369, -6.212, 8.234], [-6.369, -13.209, 8.234], [-1.935, -4.281, 8.233], [-1.935, -11.278, 8.233], [-7.666, -2.701, 9.642], [-7.666, -9.698, 9.642], [-3.232, -0.797, 9.642], [-3.232, -7.794, 9.642], [-5.446, -2.051, 9.647], [-5.446, -9.048, 9.647], [-1.012, -1.447, 9.647], [-1.012, -8.444, 9.647], [-3.131, -3.079, 9.795], [-3.131, -10.076, 9.795], [-7.565, -0.419, 9.795], [-7.565, -7.416, 9.795], [-0.694, -3.919, 10.132], [-0.681, -10.924, 10.145], [-5.133, -6.574, 10.119], [-5.122, -13.57, 10.156], [-2.819, -5.574, 10.318], [-2.802, -12.547, 10.289], [-7.254, -4.939, 10.31], [-7.232, -11.934, 10.3], [-0.572, -6.193, 10.318], [-0.574, -13.207, 10.306], [-5.012, -4.3, 10.296], [-5.005, -11.291, 10.326], [-6.309, -0.792, 11.719], [-6.316, -7.79, 11.709], [-1.866, -2.702, 11.721], [-1.868, -9.698, 11.675], [-4.062, -1.462, 11.679], [-4.104, -8.383, 11.693], [-8.497, -2.041, 11.662], [-8.523, -9.056, 11.708], [-6.216, -3.083, 11.811], [-6.214, -10.057, 11.832], [-1.786, -0.43, 11.82], [-1.762, -7.414, 11.835], [-3.752, -3.905, 12.127], [-3.771, -10.854, 12.207], [-8.191, -6.604, 12.184], [-8.202, -13.594, 12.169], [-1.419, -4.937, 12.294], [-1.45, -11.95, 12.296], [-5.829, -5.576, 12.276], [-5.884, -12.52, 12.328], [-3.586, -6.185, 12.487], [-3.66, -13.139, 12.345], [-8.028, -4.344, 12.428], [-8.125, -11.288, 12.35], [-0.621, -0.797, 13.809], [-0.597, -7.817, 13.801], [-5.041, -2.674, 13.746], [-5.046, -9.684, 13.834], [-7.197, -1.42, 13.774], [-7.153, -8.397, 13.787], [-2.755, -2.118, 13.825], [-2.725, -9.011, 13.66], [-0.431, -3.056, 13.761], [-0.419, -10.067, 13.982], [-4.889, -0.407, 13.754], [-4.802, -7.433, 14.004], [-6.831, -3.912, 14.283], [-6.907, -10.942, 14.168], [-2.392, -6.558, 14.359], [-2.476, -13.554, 14.197], [-4.452, -4.851, 14.262], [-4.544, -11.908, 14.43], [-0.04, -5.583, 14.341], [-0.054, -12.572, 14.298], [-2.167, -4.334, 14.453], [-2.335, -11.262, 14.31], [-6.614, -6.137, 14.383], [-6.713, -13.212, 14.452], [-13.185, -5.254, 17.012], [-8.762, -3.063, 16.671], [-13.666, -1.07, 16.63], [-11.968, -8.98, 16.595], [-8.228, -7.473, 16.834], [-10.135, -12.89, 16.955], [-15.35, -11.106, 17.001], [-15.476, -4.131, 20.633], [-11.602, -2.096, 20.534], [-7.757, -0.125, 20.542], [-14.231, -8.132, 20.619], [-10.429, -6.102, 20.568], [-12.883, -12.112, 20.586], [-9.2, -10.097, 20.615], [-12.952, -5.118, 24.09], [-9.151, -3.119, 24.09], [-14.219, -1.12, 24.09], [-11.685, -9.116, 24.09], [-7.884, -7.117, 24.09], [-10.418, -13.114, 24.09], [-15.486, -11.115, 24.09], [-15.486, -4.118, 27.632], [-11.685, -2.119, 27.632], [-7.884, -0.12, 27.632], [-14.219, -8.116, 27.632], [-10.418, -6.117, 27.632], [-12.952, -12.114, 27.632], [-9.151, -10.115, 27.632]]}, "work_of_adhesion_is_capped": "The calculated work to part is larger than the metal's own work of cohesion, so the work of adhesion is the latter. The work to part is the interface's, and a margin of under about 0.1 J/m² doesn't settle which would break first.", "run_times": ["search of a film's placings with PET-MAD (148 atoms): 259 s on 16 vCPUs (AMD EPYC).", "r²SCAN+rVV10 relaxation of a slab, 5 runs (28 to 148 atoms): 24 to 599 s each on 16 vCPUs (AMD EPYC)."]}